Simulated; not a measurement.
{"material": "LaPd3", "space_group": "Pm-3m (221)", "method": "Plane-wave PAW DFT in our DFT code, on a perfect, fully ordered crystal, which may really be disordered, or stable only at another pressure or temperature. The main method, r²SCAN, relaxed it at 0 K within its space group, and searched its primitive cell for a lower electronic or magnetic state. Its Fermi surface is in r²SCAN, PBEsol, LAK (the meta-GGA of Lebeda, Aschebrock and Kümmel), HSE06 and r²SCAN with spin–orbit coupling, all from that structure and any moments, with no further search. Spin–orbit coupling is left out unless it's named. The interpolated bands were cut into sheets at a row of energies, for a thermal mean at 295 K, and Chambers's formula was summed over the electrons' semiclassical orbits on them, without magnetic breakdown. Except in any section on phonons, the scattering isn't calculated. Every state is assumed to have either the same mean free path λ or the same relaxation time, whose size then cancels from the weak-field Hall coefficient.", "definitions": "The Hall tensor R is that of E = (R B) × J, and is negative for electrons. Its mean is a third of its trace. The Hall density is 1/|eR|, from that mean, and counts the carriers only for a single round pocket. ρλ is the resistivity times an equal path, and its mean is that of the mean conductivity. The Hall mobility is the size of the mean R over the mean resistivity, so in an anisotropic metal it mixes directions. It's left out where the anisotropy is extreme, or puts it above the mobility for every choice of axes. The ballistic conductance is per area of the named plane. x lies along a, y in the plane of a and b, and z at right angles to both.", "tests": "Our tests, as shares of a Hall tensor's largest component (or of 0.5e-10 m³/C, if that is more), for assumed scattering: in the main method, finer meshes and sheets moved about 4,000 metals' tensors at 0 K by a median 0.3%, about one in 100 by over 10%, and the worst by 56%. Our own sum over the triangles stands in for the orbits where the usual sheets failed, where ρλ differs over tenfold between directions, or where the tensors at 0 and 295 K lie very far apart. In PBEsol, VASP with BoltzTraP2 repeated 131 cells of up to 8 atoms within a median 2.5% for equal paths and 5% for equal times, though a tenth were over about 20% off, and the worst 73%. The finer settings moved the mean transverse magnetoresistance at 100 T nm by a median 0.3% of itself and up to 20%, where it's over 0.001%. HSE06's k-mesh is twice as coarse as the others', and neither it nor the phonons' meshes were tested.", "lab_check": "Our Hall coefficients missed their lab check, which was fixed beforehand for equal paths. In 15 nonmagnetic compounds at room temperature, two of them silicides and none an aluminide, the main method's differed from the measured ones by a median 59%, with one sign wrong, and 5 of 14 elements' signs were wrong too. For equal times the compounds' differed by 57%, with no sign wrong. With the phonons' own scattering they differed by 39%, with no sign wrong, in the 14 that gave a value. Most of the measurements are of films or were read off figures, and three doubtful ones were left out. Other studies of three of our worst misses, which we looked for only afterwards, differ from those used by up to tenfold and lie nearer to ours, so these figures may overstate our errors up to twofold.", "series": ["The La–Pd system: Hall coefficients", "Crystals in Pm-3m with 3 Pd and 1 X in the primitive cell: Hall coefficients", "Crystals in Pm-3m with 1 La and 3 X in the primitive cell: Hall coefficients"], "with_the_phonons'_scattering": {"method": "The linearised Boltzmann equation was solved at 295 K, at each functional's own 0 K lattice and without spin–orbit coupling, with harmonic phonons and their couplings from density-functional perturbation theory. It leaves out thermal expansion, anharmonicity, defects and all other scattering. The mean free path is ρλ over the resistivity, averaged over three axes.", "by_method": {"r²SCAN": {"Hall_coefficient_1e-10_m3_C": 1.69, "resistivity_uohm_cm": 7.71, "mean_free_path_nm": 24.5, "Hall_mobility_cm2_V_s": 22.0, "cell_lengths_A": [4.201, 4.201, 4.201]}, "PBEsol": {"Hall_coefficient_1e-10_m3_C": 1.18, "resistivity_uohm_cm": 7.25, "mean_free_path_nm": 25.8, "Hall_mobility_cm2_V_s": 16.0, "cell_lengths_A": [4.151, 4.151, 4.151]}, "RPBE": {"Hall_coefficient_1e-10_m3_C": 1.91, "resistivity_uohm_cm": 8.17, "mean_free_path_nm": 23.8, "Hall_mobility_cm2_V_s": 23.0, "cell_lengths_A": [4.275, 4.275, 4.275]}}, "the_resistivity's_lab_check": "This method missed its lab check. At room temperature the main method differed from the measured phonon-limited resistivities of 10 compounds by a factor of 1.6 on average (7 too low). Studies of one compound can differ by 70%. It differed from 16 less certain values, most of which include defects' resistance, by a factor of 1.9 on average (15 too low)."}, "Hall_coefficient_at_295_K_for_assumed_scattering_1e-10_m3_C": {"r²SCAN": {"equal_mean_free_paths": 1.19, "equal_relaxation_times": 0.77}, "PBEsol": {"equal_mean_free_paths": 1.2, "equal_relaxation_times": 0.839}, "LAK": {"equal_mean_free_paths": 1.23, "equal_relaxation_times": 0.925}, "HSE06": {"equal_mean_free_paths": 1.24, "equal_relaxation_times": 0.886}, "r²SCAN with spin–orbit coupling": {"equal_mean_free_paths": 1.18, "equal_relaxation_times": 0.764}}, "its_mean_for_equal_paths": {"sign": "All 5 methods with a value have it positive, though they share that assumption.", "range_across_methods_1e-10_m3_C": 0.06, "as_percent_of_their_mean_size": 5.0}, "from_that_mean": {"r²SCAN": {"sign": "as of holes", "Hall_density_1e22_per_cm3": 5.25, "Hall_density_per_atom": 0.973, "Hall_mobility_for_each_nm_of_path_cm2_V_s": 0.628}, "PBEsol": {"sign": "as of holes", "Hall_density_1e22_per_cm3": 5.2, "Hall_density_per_atom": 0.963, "Hall_mobility_for_each_nm_of_path_cm2_V_s": 0.633}, "LAK": {"sign": "as of holes", "Hall_density_1e22_per_cm3": 5.06, "Hall_density_per_atom": 0.938, "Hall_mobility_for_each_nm_of_path_cm2_V_s": 0.652}, "HSE06": {"sign": "as of holes", "Hall_density_1e22_per_cm3": 5.04, "Hall_density_per_atom": 0.935, "Hall_mobility_for_each_nm_of_path_cm2_V_s": 0.653}, "r²SCAN with spin–orbit coupling": {"sign": "as of holes", "Hall_density_1e22_per_cm3": 5.28, "Hall_density_per_atom": 0.98, "Hall_mobility_for_each_nm_of_path_cm2_V_s": 0.624}}, "by_band_in_r²SCAN_for_equal_paths": {"about": "The bands near the Fermi level, upwards in energy, but for those with next to no part. Two that a screw axis sticks together on a face of the zone count as one.", "bands": [{"percent_of_the_conductivity": 2.4, "part_of_the_mean_Hall_coefficient_1e-10_m3_C": 0.559}, {"percent_of_the_conductivity": 97.6, "part_of_the_mean_Hall_coefficient_1e-10_m3_C": 0.63}]}, "magnetoresistance": {"about": "The rise of the resistivity in a field, in % and to no finer than 0.001, for equal paths. It depends only on the field times the path. A mean is over fields and currents along x, y and z. These values have no lab check.", "transverse_mean": {"r²SCAN": {"100 T nm": 0.18, "1000 T nm": 12.0}, "PBEsol": {"100 T nm": 0.18, "1000 T nm": 12.0}, "LAK": {"100 T nm": 0.17, "1000 T nm": 12.0}, "HSE06": {"100 T nm": 0.17, "1000 T nm": 12.0}, "r²SCAN with spin–orbit coupling": {"100 T nm": 0.18, "1000 T nm": 12.0}}, "longitudinal_mean": {"r²SCAN": {"100 T nm": 0.23, "1000 T nm": 14.0}, "PBEsol": {"100 T nm": 0.24, "1000 T nm": 14.0}, "LAK": {"100 T nm": 0.23, "1000 T nm": 14.0}, "HSE06": {"100 T nm": 0.23, "1000 T nm": 14.0}, "r²SCAN with spin–orbit coupling": {"100 T nm": 0.23, "1000 T nm": 14.0}}}, "Fermi_surface": {"r²SCAN": {"rho_lambda_1e-16_ohm_m2": 18.9, "mean_speed_1e5_m_s": 8.22, "ballistic_conductance_1e15_S_m2": {"(001)": 0.355, "(110)": 0.394, "(111)": 0.42}}, "PBEsol": {"rho_lambda_1e-16_ohm_m2": 19.0, "mean_speed_1e5_m_s": 7.81, "ballistic_conductance_1e15_S_m2": {"(001)": 0.351, "(110)": 0.393, "(111)": 0.419}}, "LAK": {"rho_lambda_1e-16_ohm_m2": 18.9, "mean_speed_1e5_m_s": 8.3, "ballistic_conductance_1e15_S_m2": {"(001)": 0.354, "(110)": 0.394, "(111)": 0.42}}, "HSE06": {"rho_lambda_1e-16_ohm_m2": 19.0, "mean_speed_1e5_m_s": 9.28, "ballistic_conductance_1e15_S_m2": {"(001)": 0.353, "(110)": 0.394, "(111)": 0.42}}, "r²SCAN with spin–orbit coupling": {"rho_lambda_1e-16_ohm_m2": 18.9, "mean_speed_1e5_m_s": 8.15, "ballistic_conductance_1e15_S_m2": {"(001)": 0.355, "(110)": 0.394, "(111)": 0.419}}}, "at_0_K": {"Hall_coefficient_1e-10_m3_C": {"r²SCAN": {"equal_mean_free_paths": 1.19, "equal_relaxation_times": 0.76}}, "largest_change_of_a_component_with_finer_meshes_and_sheets_in_r²SCAN": {"equal_mean_free_paths": {"1e-10_m3_C": 0.002, "percent_of_the_largest_component": 0.1}, "equal_relaxation_times": {"1e-10_m3_C": 0.003, "percent_of_the_largest_component": 0.4}}}, "copper_calculated_likewise": {"Hall_coefficient_at_295_K_1e-10_m3_C": {"with_the_phonons'_scattering": {"r²SCAN": -0.399, "PBEsol": -0.389, "RPBE": -0.477}, "equal_mean_free_paths": {"r²SCAN": -0.357, "PBEsol": -0.358, "LAK": -0.35, "HSE06": -0.375}, "equal_relaxation_times": {"r²SCAN": -0.452, "PBEsol": -0.453, "LAK": -0.444, "HSE06": -0.472}}, "transverse_magnetoresistance_at_100_T_nm_percent": {"r²SCAN": 0.027, "PBEsol": 0.027, "LAK": 0.027, "HSE06": 0.028}}, "structure_in_r²SCAN": {"conventional_cell": {"lengths_A": [4.2015, 4.2015, 4.2015], "angles_deg": [90.0, 90.0, 90.0]}, "primitive_vectors_A": [[4.2015, 0.0, 0.0], [0.0, 4.2015, 0.0], [0.0, 0.0, 4.2015]], "fractional_sites": [["La", 0.0, 0.0, 0.0], ["Pd", 0.0, 0.5, 0.5], ["Pd", 0.5, 0.0, 0.5], ["Pd", 0.5, 0.5, 0.0]]}, "run_times": ["r²SCAN relaxation of the crystal, with a search for lower electronic states, in our DFT code (4 atoms): 19 s on 32 vCPUs (AMD EPYC).", "r²SCAN Fermi sheets at 295 K, with their orbits in a magnetic field, in our DFT code (4 atoms): 27 s on 16 vCPUs (Intel Xeon).", "r²SCAN Fermi sheets at 0 K, with their orbits in a magnetic field, in our DFT code, 2 runs (4 atoms): 11 s each on 16 vCPUs (AMD EPYC, Intel Xeon).", "PBEsol Fermi sheets at 295 K, with their orbits in a magnetic field, in our DFT code (4 atoms): 13 s on 16 vCPUs (AMD EPYC).", "LAK Fermi sheets at 295 K, with their orbits in a magnetic field, in our DFT code (4 atoms): 21 s on 16 vCPUs (AMD EPYC).", "HSE06 Fermi sheets at 295 K, with their orbits in a magnetic field, in our DFT code (4 atoms): 46 s on 16 vCPUs (Intel Xeon).", "r²SCAN with spin–orbit coupling Fermi sheets at 295 K, with their orbits in a magnetic field, in our DFT code (4 atoms): 30 s on 16 vCPUs (Intel Xeon).", "r²SCAN phonons and their Hall coefficient, in our DFT code (4 atoms): 245 s on 32 vCPUs (AMD EPYC).", "PBEsol relaxation of the crystal, with a search for lower electronic states, in our DFT code (4 atoms): 22 s on 32 vCPUs (AMD EPYC).", "PBEsol phonons and their Hall coefficient, in our DFT code (4 atoms): 247 s on 32 vCPUs (AMD EPYC).", "RPBE relaxation of the crystal, with a search for lower electronic states, in our DFT code (4 atoms): 15 s on 32 vCPUs (AMD EPYC).", "RPBE phonons and their Hall coefficient, in our DFT code (4 atoms): 417 s on 32 vCPUs (Intel Xeon)."]}